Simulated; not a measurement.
{"formula": "TlCeSn2Br8", "space_group": "P2/m", "property": "band gap", "method": {"name": "HSE06, without phonons or spin–orbit coupling", "program": "dft", "known_error": "We have no test on such magnets, and in our tests on 44 magnetic insulators of 3d metals HSE06 missed the measured gap by 0.7 eV on average."}, "notes": ["The least direct gap is taken within one spin.", "Spin–orbit coupling, which is left out, may narrow this gap.", "In our tests on 202 insulators with thallium, it took 0.15 eV off the gap in the median, and up to 1.0.", "HSE06's band edges were sought on its k-mesh, at points where the ground state's bands lie at or near their edges, and where its own levels pointed to a narrower gap. So a place that symmetry doesn't fix is usually taken from those bands, and is only rough.", "Coordinates of k are in the reciprocal axes of the conventional cell.", "The remaining notes are on the crystal's structure and ground state.", "r²SCAN+U can choose the wrong magnetic order, or give one to a crystal that really has none."], "caution": "The crystal's structure or ground state is in some doubt; see the notes after the results.", "structure": {"cell": {"a": 6.883, "b": 9.083, "c": 7.229, "beta": 90.95}, "sites": [["Tl", "1a", 0, 0, 0], ["Ce", "1b", 0, 0.5, 0], ["Sn", "2l", 0.5, 0.2443, 0.5], ["Br", "2m", 0.2708, 0, 0.6299], ["Br", "2n", 0.2412, 0.5, 0.6675], ["Br", "4o", 0.2546, 0.2727, 0.1574]], "relaxed_in": "r²SCAN+U (U = 1 eV on Ce)", "starting_structure": "a calculated one from the Alexandria database"}, "values": {"band_gap_eV": 3.11, "gap_type": "between opposite spins", "valence_top_at": "zone-boundary point k = (0, 0.5, 0)", "conduction_bottom_at": "near k = (0.27, 0, 0.04)", "least_direct_gap_eV": 3.29, "least_direct_gap_at": "zone-boundary point k = (0.5, 0, 0)", "band_gap_with_spin_orbit_eV": null, "sizes_of_the_largest_moments_within_atomic_spheres_μB": {"Ce": 0.99}}, "ground_state": {"method": "r²SCAN+U", "program": "dft", "energy_above_hull_meV_per_atom": 56, "band_gap_eV": 2.07, "band_gap_with_spin_orbit_eV": 2.01, "magnetic_order": "ferromagnetic", "kind_of_order_is_decided_in_this_method": false}, "notes_on_the_results": {"notes": ["The valence top is in the majority spin, and the conduction bottom in the other.", "HSE06 with spin–orbit coupling isn't set up here for magnets. The change that the coupling makes in r²SCAN+U would leave a gap of 3.05 eV, but what it does to this partly filled shell there needn't hold in HSE06.", "The remaining notes are on the crystal's structure and ground state.", "The magnetic order is undecided, since the lowest states are too close to rank with confidence."]}, "run_times": {"this_property": ["HSE06 single point with band energies (12 atoms, 20 k-points, bands at 8 k-points, spin-polarised): 11 min on 16 vCPUs (Intel Xeon)."]}}